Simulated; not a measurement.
{"formula": "MnNi6Ge", "space_group": "P4/mmm", "property": "orbital make-up of the electronic states", "method": {"name": "r²SCAN, with Löwdin's projections of the states", "program": "our DFT code", "known_error": "In our tests on 61 crystals, our DFT code and VASP agreed within 0.05 eV on a centre and 1 point on a share nine times in ten, but another choice of orbitals often changes a share by 10 to 60% of itself, and typically moves a centre by 0.1 eV, or by 0.3 for an early metal's d and 0.7 for a metal's p."}, "notes": ["Our DFT code projects the states on free atoms' orbitals, made orthogonal by Löwdin's method, and our own script averages over energy, so counts and shares are approximate.", "A shell's centre is the mean energy of the middle 80% of its filled states, over all its element's atoms, and its marks are the means around their 10% and 90% points. Its count includes its share of the bonds, so a formally empty shell has one too.", "Energies are from the Fermi level, and states are counted down to −12 eV, or −17 for Ge 4s and Ge 4p. A shell may have gaps between its marks, so its centre is a mean and needn't be a level. Weight in a distant band can pull a mark far out, and the centre too.", "Densities of states are of both spins, and are converged to about 5%, except beside narrow peaks and in dips. Those at the Fermi level are averaged over about 0.1 eV, so beside a steep edge they take in its tail.", "The rest of the states lies in shells that aren't named, such as most elements' outer s, or in no orbital, as between the atoms. Most metals' empty p shells aren't projected on, so their neighbours' counts and shares take in part of that weight.", "The remaining notes are on the crystal's structure and ground state.", "r²SCAN can give a metal moments that are too large, or that the real one lacks, and can choose the wrong order."], "structure": {"cell": {"a": 5.009, "c": 3.548}, "sites": [["Mn", "1a", 0, 0, 0], ["Ni", "2f", 0, 0.5, 0], ["Ni", "4k", 0.2505, 0.2505, 0.5], ["Ge", "1c", 0.5, 0.5, 0]], "relaxed_in": "r²SCAN", "starting_structure": "a calculated one from the Alexandria database"}, "values": {"filled_shells": {"Mn 3d": {"electrons_per_atom": 5.7, "centre_eV": -2.73, "lower_mark_eV": -4.7, "upper_mark_eV": -0.9}, "Ni 3d": {"electrons_per_atom": 8.8, "centre_eV": -2.19, "lower_mark_eV": -4.1, "upper_mark_eV": -0.8}, "Ge 4s": {"electrons_per_atom": 1.5, "centre_eV": -9.91, "lower_mark_eV": -11.6, "upper_mark_eV": -3.5}, "Ge 4p": {"electrons_per_atom": 3.2, "centre_eV": -4.99, "lower_mark_eV": -7.2, "upper_mark_eV": -1.8}}, "states_at_the_fermi_level_per_eV_per_atom": 0.55, "mean_states_per_eV_per_atom_in_ranges_from_the_fermi_level": {"−1.5 to 0 eV": 1.69, "−0.3 to 0 eV": 0.56, "0 to 0.3 eV": 0.69, "0 to 1.5 eV": 0.47}, "shares_at_the_fermi_level_percent": {"Ni 3d": 75, "Ge 4p": 6, "Mn 3d": 6, "Ge 4s": 1, "the rest": 13}, "states_at_the_fermi_level_per_eV_per_atom_of_its_element": {"Mn 3d": 0.24, "Ni 3d": 0.55, "Ge 4s": 0.047, "Ge 4p": 0.26}}, "ground_state": {"method": "r²SCAN", "program": "our DFT code", "energy_above_hull_meV_per_atom": 18, "magnetic_order": "ferromagnetic"}, "notes_on_the_results": {"notes": ["Within 1.5 eV of the Fermi level the density of states, per eV and atom and averaged over about 0.1 eV, is highest (3.43) at −1.00 eV. It stays above half of that from −2.12 to −0.78 eV, which reaches beyond those 1.5 eV. Within 1.5 eV of the Fermi level it is lowest (0.33) at +0.65 eV."]}, "run_times": {"this_property": ["Our DFT code, r²SCAN single point with density of states (8 atoms, 490 k-points, 3,211-point k-mesh for the density of states, spin-polarised): 33 s on 16 vCPUs (AMD EPYC)."]}}